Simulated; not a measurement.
{"formula": "CaNiAs2", "space_group": "I-4m2", "property": "optical response and colour of a metal", "method": {"name": "r²SCAN", "program": "dft", "known_error": "In our tests on 21 metals, its reflectance near 633 nm missed the measured one by 4 percentage points in the median, but by 19 to 28 in copper, TiN and AuAl₂, and in an earlier test by 38 in VN."}, "notes": ["The spectrum is that of independent particles, without local fields or spin–orbit coupling. The free electrons' damping isn't calculated, but taken as 0.1 eV. The transitions between bands are smeared by 0.1 eV, and their lifetimes, which would smooth peaks and dips, are left out.", "A reflectance is a flat surface's at normal incidence, and the colour is that of its mirror reflection in daylight. They and ε are means over polarisations. The film is free-standing and has that mean ε, and the sunlight is AM1.5G. The sphere is far smaller than the wavelength, and a value for a range is a mean over photon energy. The dip is the lowest clear local minimum from 390 to 750 nm, and its place is only rough.", "The lowest plasmon is taken as the first energy at which ε₁ rises through zero with an ε₂ under 2, or under 5 if that zero is sharp. The strongest peak of energy loss can lie far higher. Over 8 eV ε₁ often grazes zero, so the plasmon can be many eV wide, and another zero could have counted. Its energy hasn't been tested against measurement."], "values": {"unscreened_plasma_energy_of_free_electrons_eV": 4.94, "least_unscreened_plasma_energy_over_polarisations_eV": 4.54, "polarisation_of_plasmon_and_onset": "along c", "lowest_plasmon_eV": 15.56, "interband_onset_eV": null, "reflectance_percent": {"450 nm": 43, "550 nm": 42, "633 nm": 38, "650 nm": 36}, "permittivity_at_633_nm": {"ε1": 4.8, "ε2": 12}, "dip_in_reflectance": {"wavelength_nm": 670, "reflectance_percent": 35}, "interband_ε2": {"0.5 eV": 38, "0.75 eV": 20, "1 eV": 11, "1.25 eV": 10, "1.5 eV": 9.3, "2 eV": 12, "3 eV": 8.9, "5 eV": 7.7}, "colour_CIELAB": {"L*": 70, "a*": -3, "b*": -2, "C*": 3}, "sunlight_absorbed_by_an_opaque_piece_percent": 48, "daylight_through_a_10_nm_film_percent": 34, "width_of_hyperbolic_range_eV": 0.0, "absorption_of_a_small_sphere_in_water_um2_per_um3": {"400 to 700 nm": 19, "700 to 1350 nm": 12}, "mean_interband_ε2_from_800_to_2500_nm": 16}, "structure": {"cell": {"a": 4.006, "c": 9.632}, "sites": [["Ca", "2a", 0, 0, 0], ["Ni", "2c", 0, 0.5, 0.25], ["As", "4e", 0, 0, 0.3686]], "relaxed_in": "r²SCAN", "starting_structure": "a calculated one from the Alexandria database"}, "ground_state": {"method": "r²SCAN", "program": "dft", "energy_above_hull_meV_per_atom": 56, "magnetic_order": "none"}, "notes_on_the_results": {"notes": ["The free electrons' plasma energy is 4.94 eV (4.5 across c and 5.7 along c). The plasmon is given for light polarised along c, where the crystal conducts best. That polarisation's ε₁ first rises through zero at 1.62 eV, but with an ε₂ of 10 that is too damped to count as a plasmon. The lowest zero that is sharp, or has little loss, is the plasmon at 15.56 eV.", "Up to 8 eV, the mean ε₂ of the transitions between bands has local peaks of 39 at 0.4 eV, 13 at 2.2 eV and 8.4 at 5.3 eV. For light polarised along c, the ε₂ of the transitions between bands is already over 1 at 0.3 eV, the lowest energy that is looked at, so no onset is given. A clear window, in which it stays under 1 just above the plasmon, is looked for only where the plasmon lies under 5 eV.", "At 633 nm, by axis, ε is 2.7 + 7.8i across c and 9.0 + 19i along c. Depending on the polarisation, it reflects 33% across c and 48% along c, a contrast of 15 points.", "Between 0.5 and 5 eV, a small sphere of it in water absorbs with its most prominent peak at 3.61 eV, where its cross-section for each volume is 53 μm² per μm³ and ε is −3.0 + 5.4i for the polarisation that absorbs most. The sphere's plasmon needs ε₁ near −3.5 and a small ε₂.", "From 2.22 eV to 4.33 eV, ε₁ is negative for one polarisation and positive for another, and that is the widest of several such stretches. But to count as hyperbolic it has to be larger in size than ε₂ in both, and no such range is 0.05 eV wide. Within that stretch it comes nearest at 3.12 eV, where ε is 3.0 + 7.5i across c and −7.4 + 10i along c.", "The remaining notes are on the crystal's structure and ground state.", "Another structure of this formula, one from Alexandria in space group Cmcm, lies 17 meV per atom below the crystal."]}, "run_times": {"this_property": ["r²SCAN single point with independent-particle optics (4 atoms, 864 k-points, 64 bands, k·p interpolation between the k-points): 57 s on 4 vCPUs (Intel Xeon)."]}}